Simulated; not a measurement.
{"formula": "LaCu3Se3", "space_group": "P-31m", "property": "refractive index and optical absorption", "method": {"name": "r²SCAN by independent particles, moved to HSE06's gap, without excitons, local fields, phonons or spin–orbit coupling", "program": "dft", "known_error": "In our tests on 54 crystals with direct gaps over 1.2 eV, it missed the refractive index measured below the gap by 3% on average, while Abbe numbers were about a quarter too high, and absorption near the edge was often only half the measured."}, "notes": ["r²SCAN misplaces the f levels of La, so the transitions from or to them are unreliable.", "The onsets share the error of HSE06's gap. In our tests on 80 compounds of Cu or Ag, HSE06 missed the measured gap by 0.35 eV on average, and was usually too narrow.", "The remaining notes are on the crystal's structure and ground state.", "r²SCAN puts Cu's and Ag's filled d levels too high, so such a compound's gap is typically 0.6 to 1.1 eV too narrow, and can close."], "caution": "Some of these results are doubtful; see the notes after them.", "values": {"refractive_index_at_long_wavelengths": 2.97, "electronic_permittivity": 8.8, "refractive_index_at_589_nm": 3.54, "refractive_index_at_589_nm_by_polarisation": {"across c": 3.45, "along c": 3.71}, "birefringence_at_long_wavelengths": 0.132, "birefringence_at_589_nm": 0.26, "abbe_number": null, "onset_of_direct_absorption_at_1_per_μm_eV": 2.29, "onset_above_band_gap_eV": 0.45, "onset_of_direct_absorption_at_10_per_μm_eV": 2.48, "direct_absorption_at_589_nm_per_μm": 0.33, "efficiency_of_an_ideal_solar_cell_0.5_μm_thick_by_direct_absorption_percent": 14.8}, "structure": {"cell": {"a": 7.06, "c": 6.869}, "sites": [["La", "2c", "1/3", "2/3", 0], ["Cu", "6k", 0.3523, 0, 0.3738], ["Se", "6k", 0.321, 0, 0.7369]], "relaxed_in": "r²SCAN", "starting_structure": "a calculated one, made by putting other elements into a structure from the Materials Project or the Crystallography Open Database and relaxing it with the learned potential PET-OMat"}, "ground_state": {"method": "r²SCAN", "program": "dft", "energy_above_hull_meV_per_atom": 36, "magnetic_order": "none"}, "notes_on_the_results": {"notes": ["Every transition is moved up by 0.60 eV, which makes the least direct gap 2.08 eV, as in HSE06. The band gap in HSE06 is 1.84 eV, and without phonons nothing is absorbed between the two.", "The transition across r²SCAN's least direct gap, at Γ, is allowed: its Kane energy 2|p|²/m is 1.53 eV, as a mean over polarisations (2.3 across c and 0.00 along c). That is summed over the 2 transitions within about 0.03 eV of the lowest.", "Some polarisation reaches 1 per μm at 2.20 eV, and at 2.30 eV all of them do, a spread of 0.10 eV. By axis, it is first reached at 2.20 eV across c and 2.30 eV along c.", "Up to 9 eV, the mean ε₂, smoothed by 0.1 eV, has peaks of 12 at 2.9 eV, 11 at 3.7 eV and 7.6 at 6.8 eV.", "Light of 589 nm lies above the direct gap, so the index there is the real part of a complex one, which we haven't tested and which can change fast with the wavelength. The mean index rises by 0.9456 from 656 to 486 nm, for an Abbe number of 2.7, which doesn't count, since the crystal absorbs at or near those wavelengths.", "Sunlight (AM1.5G) offers 18.4 mA/cm² above the band gap of 1.84 eV, of which a film 500 nm thick on a mirror, with no reflection at its front, absorbs 10.5 by direct transitions. With only the radiative loss of a perfect absorber with that gap, a film's efficiency would be 14.8%.", "Spin–orbit coupling, which is left out, narrows the band gap by 0.06 eV, and may move the onsets by as much."]}, "run_times": {"this_property": ["HSE06 single point (14 atoms, 4×4×4 k-mesh): 30 s on 16 vCPUs (AMD EPYC).", "r²SCAN single point with independent-particle optics (14 atoms, 4×4×4 k-mesh, 197 bands, k·p interpolation between the k-points): 97 s on 4 vCPUs (AMD EPYC).", "r²SCAN single point with independent-particle optics (14 atoms, 4×4×4 k-mesh, 1 k-point for the optics, 45 empty bands): 29 s on 4 vCPUs (AMD EPYC).", "Together these used 16 vCPU-minutes."]}}